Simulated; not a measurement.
{"formula": "GdYAs2", "space_group": "R-3m", "property": "relaxed structure and formation energy", "method": {"name": "r²SCAN+rVV10", "program": "dft"}, "notes": ["A learned potential took the relaxation's first steps, and DFT finished it. No distortion of lower symmetry was looked for, except any that an order of spins or orbitals brings, so the crystal may be unstable against one.", "The hull is built from a list of measured and predicted phases of these elements, in the same method. Most of those were relaxed by a learned potential and then loosely by DFT, which in a few left the potential's cell as it was.", "In our tests the cohesive energies of 22 transition metals missed by 0.4 eV per atom on average, and a compound carries its elements' errors in proportion.", "The states at the Fermi level are averaged over about 0.1 eV.", "Our list of phases has no other structure of this formula, so none was compared."], "caution": "Some of these results are doubtful; see the notes after them.", "values": {"formation_energy_eV_per_atom": -1.796, "energy_above_hull_meV_per_atom": 0, "cohesive_energy_eV_per_atom": 5.48, "band_gap_eV": 0.0, "states_at_fermi_level_per_eV_per_atom": 0.07, "unenhanced_sommerfeld_coefficient_mJ_per_K2_per_mol_of_atoms": 0.16, "density_g_per_cm3": 6.63, "volume_Å3_per_atom": 24.81, "magnetic_order": "ferromagnetic", "kind_of_order_is_decided_in_this_method": false, "net_moment_μB_per_formula_unit": 7.0, "dimensions_of_bonding": 3, "is_polar": false, "nearest_neighbours_Å": {"Y–As": 2.91, "Gd–As": 2.92}, "neighbours": {"Gd": "6 As at 2.92 Å [GdAs₆ octahedron]", "Y": "6 As at 2.91 Å [YAs₆ octahedron]", "As": "3 Y at 2.91 Å and 3 Gd at 2.92 Å"}, "lowest_mixture_of_other_formulas": [{"formula": "Gd2YAs3", "space_group": "P-3m1", "share_of_atoms": 0.5, "formation_energy_eV_per_atom": -1.784, "structure_is_from": "OQMD"}, {"formula": "GdY2As3", "space_group": "P-3m1", "share_of_atoms": 0.5, "formation_energy_eV_per_atom": -1.807, "structure_is_from": "OQMD"}], "energy_above_that_mixture_meV_per_atom": 0}, "structure": {"cell": {"a": 4.124, "c": 20.21}, "sites": [["Gd", "3a", 0, 0, 0], ["Y", "3b", 0, 0, 0.5], ["As", "6c", 0, 0, 0.2493]], "relaxed_in": "r²SCAN+rVV10", "before_relaxation": {"source": "a calculated one from the Alexandria database", "space_group": "R-3m", "cell": {"a": 4.148, "c": 20.304}, "sites": [["Gd", "3a", 0, 0, 0], ["Y", "3b", 0, 0, 0.5], ["As", "6c", 0, 0, 0.2494]]}}, "notes_on_the_results": {"notes": ["Through its 6 As, Gd shares edges with 6 Gd and 6 Y, and corners with 6 Y. Through its 6 As, Y shares edges with 6 Gd and 6 Y, and corners with 6 Gd.", "The formation energy is relative to ferromagnetic hcp Gd, hcp Y (ferromagnetic in r²SCAN+rVV10, unlike the real metal; the moments lower that metal by about 40 meV per Y atom) and grey As.", "The relaxed crystal is itself among the listed phases, one from Alexandria.", "The magnetic order is undecided, since the lowest states are too close to rank with confidence.", "Its electrons could fill whole bands, but these overlap the next by at least 0.90 eV.", "r²SCAN+rVV10 can choose the wrong magnetic order in a metal."], "on_the_method": {"known_error": "On compounds with a large volume per atom in our tests, it missed measured formation enthalpies by 0.06 eV per atom and volumes by 1.7% on average. Its competing phases and elements may have used any of our builds. Put on one zero, their energies agreed within 0.13 meV per atom in nine of ten, but about one magnetic run in fifty ended in another state."}}, "run_times": {"relaxation_and_ground_state": ["The learned potential PET-OMat, first guess at the structure, which DFT may not use (4 atoms): 10 s on 4 vCPUs (AMD EPYC).", "r²SCAN+rVV10 single point, 4 runs (spin-polarised): from 5 s (4 atoms, 500 k-points, light settings) to 8 s (4 atoms, 108 k-points) on 4 vCPUs (AMD EPYC), summing to 26 s.", "r²SCAN+rVV10 single point, 6 runs (spin-polarised): from 14 s (8 atoms, 250 k-points, light settings) to 1.9 min (16 atoms, 512 k-points) on 16 vCPUs (Intel Xeon), summing to 4.0 min.", "r²SCAN+rVV10 relaxation, 2 runs (4 atoms, spin-polarised, 4 steps): 11 s (392 k-points) and 19 s (2,048 k-points) on 16 vCPUs (Intel Xeon).", "r²SCAN+rVV10 single point with band energies (4 atoms, 2,048 k-points, bands at 213 k-points, spin-polarised): 10 s on 16 vCPUs (Intel Xeon).", "Together these used 77 vCPU-minutes."]}}